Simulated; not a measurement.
{"formula": "RbCrF3", "space_group": "I4/mcm", "property": "orbital make-up of the electronic states", "method": {"name": "r²SCAN+U (U = 1 eV on Cr), with Löwdin's projections of the states", "program": "our DFT code", "known_error": "In our tests on eleven compounds of Cr to Ni, VASP's U, which acts on other orbitals than our DFT code's, gave the d states 1 to 9 points more of the valence edge, in one made the lowest empty state another band's, and moved the d states' centre up by up to 0.4 eV and the anion's p down by up to 0.6 in the five where those were compared, while another choice of orbitals often changes a share by 10 to 60% of itself."}, "notes": ["Our DFT code projects the states on free atoms' orbitals, made orthogonal by Löwdin's method, and our own script averages over energy, so counts and shares are approximate.", "A shell's centre is the mean energy of the middle 80% of its filled states, over all its element's atoms, and its marks are the means around their 10% and 90% points. Its count includes its share of the bonds, so a formally empty shell has one too.", "What a shell has below the lowest energy that is counted, as in the 2s bands of N, O and F, is left out, so its count can be short.", "Energies are from the valence-band top, and states are counted down to −12 eV, or −17 for Rb 4p. A shell may have gaps between its marks, so its centre is a mean and needn't be a level. Weight in a distant band can pull a mark far out, and the centre too.", "The U lowers the filled states of the shell that it acts on and raises the empty ones, so these figures depend on its size.", "The shares of the highest filled and the lowest empty state are means over any states that are degenerate with them. Those within 0.3 eV can differ, since a flatter band nearby can outweigh that state.", "The rest of the states lies in shells that aren't named, such as most elements' outer s, or in no orbital, as between the atoms. Most metals' empty p shells aren't projected on, so their neighbours' counts and shares take in part of that weight.", "These states are calculated without spin–orbit coupling, which would split Rb 4p.", "The remaining notes are on the crystal's structure and ground state.", "In our tests on five chlorides and bromides, the gap in r²SCAN with a U was up to 1.5 eV too narrow. We have tested no fluoride, whose gap may be several eV too narrow.", "r²SCAN+U can choose the wrong magnetic order, or give one to a crystal that really has none."], "caution": "The crystal's structure or ground state is in some doubt; see the notes after the results.", "values": {"filled_shells": {"Rb 4p": {"electrons_per_atom": 6.0, "centre_eV": -11.36, "lower_mark_eV": -11.5, "upper_mark_eV": -11.1}, "Cr 3d": {"electrons_per_atom": 4.3, "centre_eV": -1.81, "lower_mark_eV": -6.5, "upper_mark_eV": -0.2}, "F 2p": {"electrons_per_atom": 5.7, "centre_eV": -5.94, "lower_mark_eV": -7.2, "upper_mark_eV": -5.1}}, "shares_within_0.3_eV_of_the_valence_band_top_percent": {"Cr 3d": 82, "F 2p": 10, "the rest": 8}, "shares_within_0.3_eV_of_the_conduction_band_bottom_percent": {"Cr 3d": 81, "F 2p": 11, "the rest": 8}, "shares_of_the_highest_filled_state_percent": {"Cr 3d": 79, "F 2p": 12, "the rest": 9}, "shares_of_the_lowest_empty_state_percent": {"Cr 3d": 83, "F 2p": 8, "the rest": 10}}, "structure": {"cell": {"a": 6.172, "c": 8.06}, "sites": [["Rb", "4a", 0, 0, 0.25], ["Cr", "4d", 0, 0.5, 0], ["F", "4b", 0, 0.5, 0.25], ["F", "8h", 0.2258, 0.7258, 0]], "relaxed_in": "r²SCAN+U (U = 1 eV on Cr)", "starting_structure": "a calculated one from the Alexandria database"}, "ground_state": {"method": "r²SCAN+U", "program": "our DFT code", "energy_above_hull_meV_per_atom": 34, "magnetic_order": "antiferromagnetic"}, "notes_on_the_results": {"notes": ["The highest energy at which Rb 4p holds most of the states is −11.10 eV, and the next band begins 2.90 eV above that.", "The remaining notes are on the crystal's structure and ground state.", "The lowest calculated mixture of competing phases rests on the fitted energy of Cr, with which that metal's compounds are usually off by 0.1 eV for each of its atoms, and seldom by over 0.3. Alloys and other metal-rich compounds of Cr are left out in r²SCAN+U, and one of them might lower the mixture.", "The electrons with a U may settle in several states, and this is the lowest that a search found in this cell."]}, "run_times": {"this_property": ["Our DFT code, r²SCAN+U single point with density of states (20 atoms, 48 k-points, 567-point k-mesh for the density of states, spin-polarised): 14 s on 16 vCPUs (AMD EPYC)."]}}